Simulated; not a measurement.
{"formula": "Sc5Mg4Hf", "space_group": "P4/mmm", "property": "orbital make-up of the electronic states", "method": {"name": "r²SCAN, with Löwdin's projections of the states", "program": "our DFT code", "known_error": "In our tests on 61 crystals, our DFT code and VASP agreed within 0.05 eV on a centre and 1 point on a share nine times in ten, but another choice of orbitals often changes a share by 10 to 60% of itself, and typically moves a centre by 0.1 eV, or by 0.3 for an early metal's d and 0.7 for a metal's p."}, "notes": ["Our DFT code projects the states on free atoms' orbitals, made orthogonal by Löwdin's method, and our own script averages over energy, so counts and shares are approximate.", "A shell's centre is the mean energy of the middle 80% of its filled states, over all its element's atoms, and its marks are the means around their 10% and 90% points. Its count includes its share of the bonds, so a formally empty shell has one too.", "Energies are from the Fermi level, and states are counted down to −17 eV. A shell may have gaps between its marks, so its centre is a mean and needn't be a level. Weight in a distant band can pull a mark far out, and the centre too.", "Densities of states are of both spins, and are converged to about 5%, except beside narrow peaks and in dips. Those at the Fermi level are averaged over about 0.1 eV, so beside a steep edge they take in its tail.", "The rest of the states lies in shells that aren't named, such as most elements' outer s, or in no orbital, as between the atoms. Most metals' empty p shells aren't projected on, so their neighbours' counts and shares take in part of that weight.", "The d shell of Sc is wide enough to take in part of the neighbours' states, so its weight in the filled states and at the Fermi level can be too high.", "These states are calculated without spin–orbit coupling, which would split Hf 5d."], "values": {"filled_shells": {"Sc 3d": {"electrons_per_atom": 2.0, "centre_eV": -1.0, "lower_mark_eV": -2.6, "upper_mark_eV": -0.2}, "Hf 5d": {"electrons_per_atom": 3.2, "centre_eV": -1.17, "lower_mark_eV": -2.5, "upper_mark_eV": -0.3}}, "states_at_the_fermi_level_per_eV_per_atom": 0.82, "mean_states_per_eV_per_atom_in_ranges_from_the_fermi_level": {"−1.5 to 0 eV": 0.89, "−0.3 to 0 eV": 0.83, "0 to 0.3 eV": 1.14, "0 to 1.5 eV": 1.07}, "shares_at_the_fermi_level_percent": {"Sc 3d": 71, "Hf 5d": 10, "the rest": 19}, "states_at_the_fermi_level_per_eV_per_atom_of_its_element": {"Sc 3d": 1.16, "Hf 5d": 0.83}}, "structure": {"cell": {"a": 3.25, "c": 22.167}, "sites": [["Sc", "1a", 0, 0, 0], ["Sc", "2g", 0, 0, 0.1999], ["Sc", "2g", 0, 0, 0.4027], ["Mg", "2h", 0.5, 0.5, 0.0999], ["Mg", "2h", 0.5, 0.5, 0.2993], ["Hf", "1d", 0.5, 0.5, 0.5]], "relaxed_in": "r²SCAN", "starting_structure": "a calculated one from the Alexandria database"}, "ground_state": {"method": "r²SCAN", "program": "our DFT code", "energy_above_hull_meV_per_atom": 19, "magnetic_order": "none"}, "notes_on_the_results": {"notes": ["Within 1.5 eV of the Fermi level the density of states, per eV and atom and averaged over about 0.1 eV, is highest (1.50) at the upper end of that range. Within 1.5 eV of the Fermi level it is lowest (0.60) at the lower end of that range."]}, "run_times": {"this_property": ["Our DFT code, r²SCAN single point with density of states (10 atoms, 363 k-points, 1,200-point k-mesh for the density of states): 19 s on 16 vCPUs (AMD EPYC)."]}}